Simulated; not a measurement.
{"formula": "Ca4PtCu3", "space_group": "Pmm2", "property": "Bader charges", "method": {"name": "r²SCAN, with Bader's analysis of the density", "program": "our DFT code", "known_error": "In our tests on over 100 crystals, our DFT code's and VASP's mean charges of an element differed by 0.01 e in the median, and by about 0.3 e at most, in perchlorates, where our DFT code's match a calculation with all the electrons."}, "notes": ["Sites are numbered by element in the order of the structure's list, and are given only where an element's atoms differ by 0.05 e or more.", "A Bader charge is not an oxidation state: in a salt it's usually smaller, and in an alloy it also counts how the atoms share the space.", "Our own script averages the atoms' charges, and gives any maximum of the density on a bond between two like atoms of a non-metal or metalloid to those atoms.", "Electrons between the atoms, as in an electride, count as an atom's unless the density has a maximum there.", "The values leave out spin–orbit coupling."], "structure": {"cell": {"a": 4.134, "b": 4.241, "c": 10.674}, "sites": [["Ca", "1a", 0, 0, 0], ["Ca", "1b", 0, 0.5, 0.2907], ["Ca", "1c", 0.5, 0, 0.5139], ["Ca", "1d", 0.5, 0.5, 0.7899], ["Pt", "1a", 0, 0, 0.7165], ["Cu", "1b", 0, 0.5, 0.5847], ["Cu", "1c", 0.5, 0, 0.2037], ["Cu", "1d", 0.5, 0.5, 0.0922]], "relaxed_in": "r²SCAN", "starting_structure": "a calculated one from the Alexandria database"}, "values": {"mean_charges_e": {"Ca": 1.33, "Pt": -1.85, "Cu": -1.15}, "charges_of_unlike_sites_e": {"Cu1": -0.99, "Cu2": -1.25, "Cu3": -1.22}, "mean_basin_volumes_Å3": {"Ca": 15.6, "Pt": 35.8, "Cu": 29.6}}, "ground_state": {"method": "r²SCAN", "program": "our DFT code", "energy_above_hull_meV_per_atom": 23, "magnetic_order": "none"}, "run_times": {"this_property": ["Our DFT code, r²SCAN single point with Bader charges (8 atoms, 486 k-points): 59 s on 4 vCPUs (AMD EPYC)."]}}